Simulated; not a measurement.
{"material": "amorphous SiO₂/largely crystalline HfO₂ with an oxide layer of 50% Ra and 50% Th", "family": "dipole layers between amorphous silica and largely crystalline hafnia", "design": {"dopant": "Ra", "codopant": "Th", "share": 50}, "added_cations_1e14_per_cm2": {"Ra": 3.63, "Th": 3.63}, "method": "Learned potentials made this structure. NEP89 quenched the two films, and PET-MAD relaxed them, and then, with every mass set to 25 u, melted the middle of the stack at 5000 K, held it at 3200 K for 4.5 ps, cooled it to 1400 K in 9 ps and then to 100 K, and relaxed it. r²SCAN at 500 eV (PAW, Γ point, dipole correction) then relaxed it for up to 12 steps, towards 0.12 eV/Å. Atoms tagged 0 stayed where the potentials put them, and those tagged 2 moved as one body. The undoped stacks' and crystalline oxides' values were calculated beforehand in the DFT code, with the same PAW files. A threshold shift is the vacuum step of a blank, which is the same stack with a layer of HfO₂, less this stack's.", "check_against_measurements": "This method missed its check: for six elements, differences between mean shifts were 0.32 V off, where 0.25 was allowed and predicting no change gives 0.44. That supports a large change's direction, and not its size. The other quantities are unchecked. No measured shift was compared for Ra. No measured shift was compared for Th.", "limits": "There is no silicon channel, gate metal or fixed charge, and the layer was put at the interface by hand. The potentials have no explicit long-range electrostatics. PET-MAD's energies favour large dipoles more than r²SCAN's do, so it probably exaggerates differences between layers. The slab's free faces can set its gap. The melt's height is fixed by an assumed volume for each oxide, which the added thickness mostly repeats.", "note": "This is one small glass. Its step scatters from glass to glass by 0.6 to 1.2 V, depending on the layer, so only the mean of many is a prediction. A state's shares are as the DFT code divides it among the atoms, and another division would give other shares.", "zero_of_the_shifts": "The blank only adds HfO₂ to HfO₂, which should shift nothing, yet its vacuum step lies 0.26 ± 0.05 V from that of the stack with no layer, for an unknown cause. So the zero of these shifts is unsure by about that much, and those from the blank were mostly more negative than the measured ones.", "threshold_shift_of_all_cells_V": {"mean": -0.759, "standard_error": 0.076, "cells": 128, "mean_from_the_stack_with_no_layer": -0.494}, "r2SCAN": {"vacuum_step_hafnia_less_silica_eV": 0.13, "slab_gap_eV": 3.931, "highest_filled_state_shares": {"Si": 0.0, "O": 0.94, "Hf": 0.02, "Ra": 0.01, "Th": 0.03}, "lowest_empty_state_shares": {"Si": 0.1, "O": 0.64, "Hf": 0.05, "Ra": 0.17, "Th": 0.04}, "threshold_shift_V": -1.658, "largest_force_left_eV_per_angstrom": 0.253, "dopants": {"Ra": {"effective_coordination_number": 5.3, "oxygen_bond_angstrom": 2.768, "share_of_its_oxygens_on_Si": 0.17, "share_of_its_oxygens_on_Hf": 0.72}, "Th": {"effective_coordination_number": 5.92, "oxygen_bond_angstrom": 2.319, "share_of_its_oxygens_on_Si": 0.26, "share_of_its_oxygens_on_Hf": 0.7}}, "Si_O_Si_bridges": 45, "oxygens_on_one_Si": 6, "O_O_bonds": 0}, "structure_from_the_learned_potentials": {"cell_angstrom": [10.5, 10.5, 30.0], "elements": "Si O O O O O O O O O Si O Si O O Si Si Si O O O O Si O O O O O Si O O Si O O O Si Si O O O O O O O O Si O Si O O Si Si Si O Si Si Si Si O O Si O O Si O O O Si O O Si O O O Hf Hf Hf O O Hf Hf O O O O Hf O O O Hf O O Hf O O O Hf O O Hf Hf Hf O Hf O O O O Hf O Hf O O O Hf Hf O O O O Hf O Hf O Hf O O O O Hf O O O O O O O Hf O O O O Hf Hf O O O Ra O O Ra Th Ra Th O O Ra O O Th O Th O O", "tags": "10111111100010110000100100100100111111000100100010111111100011001100011121121111111122221112121212122121122122222111212221212212122211211121122211111111111111111111", "positions_angstrom": [[6.576, 4.185, 11.643], [1.604, 3.578, 8.653], [9.056, 1.601, 9.626], [10.059, 3.774, 10.481], [7.566, 5.416, 12.105], [8.129, 9.742, 9.964], [9.704, 1.814, 12.235], [5.758, 4.65, 10.335], [5.623, 9.537, 10.68], [5.848, 6.997, 9.016], [1.526, 3.075, 7.12], [8.261, 9.441, 5.389], [9.108, 2.52, 10.942], [1.726, 1.472, 7.054], [9.859, 6.607, 11.871], [0.456, 7.808, 11.654], [8.939, 3.014, 6.035], [4.393, 4.19, 7.062], [9.164, 0.213, 7.512], [5.529, 4.785, 6.003], [3.662, 0.417, 14.852], [5.599, 0.946, 6.217], [9.341, 0.075, 5.894], [2.276, 0.617, 12.572], [7.541, 5.536, 7.573], [2.897, 3.779, 6.456], [5.984, 9.982, 16.943], [0.413, 10.182, 5.632], [8.28, 0.438, 8.832], [1.88, 7.28, 12.237], [4.138, 5.215, 8.295], [7.196, 8.347, 6.021], [1.711, 5.202, 10.727], [7.465, 7.88, 11.744], [1.264, 0.245, 10.158], [2.318, 1.122, 11.021], [1.592, 9.294, 9.469], [3.427, 2.744, 13.782], [1.435, 9.415, 7.872], [3.192, 10.084, 5.984], [8.231, 4.339, 5.331], [7.57, 2.985, 11.282], [5.116, 2.912, 7.758], [6.744, 0.899, 8.547], [8.408, 6.582, 9.716], [7.1, 5.345, 6.013], [7.702, 2.66, 7.058], [7.386, 6.855, 8.517], [3.108, 8.947, 9.962], [7.171, 6.848, 5.333], [1.155, 3.801, 10.184], [4.89, 5.811, 9.584], [2.656, 1.33, 13.984], [5.646, 3.858, 12.932], [4.343, 9.991, 9.805], [8.374, 6.557, 11.302], [7.142, 9.469, 11.218], [1.708, 10.411, 6.616], [7.702, 8.119, 7.55], [9.097, 1.572, 5.243], [4.246, 4.182, 13.782], [3.32, 5.187, 12.903], [4.488, 10.1, 8.213], [6.295, 1.896, 7.356], [0.634, 8.14, 10.061], [3.817, 0.909, 10.426], [5.653, 8.899, 6.039], [4.717, 10.113, 6.604], [10.487, 3.394, 6.546], [1.92, 2.666, 11.048], [2.727, 6.022, 11.666], [3.953, 6.462, 10.711], [4.696, 6.033, 24.757], [6.533, 2.044, 16.16], [9.599, 7.866, 16.16], [6.135, 9.536, 23.23], [10.349, 2.601, 19.423], [6.611, 3.937, 18.889], [8.866, 1.474, 15.143], [7.856, 0.778, 20.749], [10.25, 9.266, 19.62], [1.202, 5.936, 20.951], [9.538, 2.613, 17.543], [6.772, 6.024, 21.04], [2.255, 6.035, 24.706], [0.885, 2.535, 23.225], [9.947, 9.535, 24.757], [5.02, 0.786, 22.939], [6.37, 2.506, 21.099], [5.181, 2.513, 19.335], [6.686, 8.136, 18.883], [10.269, 7.785, 22.942], [7.354, 8.14, 13.92], [5.021, 7.784, 22.943], [3.889, 3.893, 18.639], [10.271, 4.286, 22.941], [5.336, 9.717, 18.995], [2.255, 2.536, 24.698], [5.629, 8.564, 14.484], [8.801, 4.284, 24.334], [6.138, 2.535, 23.235], [7.621, 4.184, 20.595], [9.947, 6.034, 24.756], [7.545, 7.875, 20.641], [1.377, 1.145, 18.863], [5.02, 4.284, 22.942], [2.296, 0.783, 22.743], [10.309, 6.226, 17.071], [0.886, 6.036, 23.231], [2.255, 9.539, 24.703], [3.548, 4.283, 24.331], [7.506, 2.538, 24.713], [7.548, 4.28, 22.75], [3.832, 9.807, 20.536], [2.643, 4.265, 20.523], [0.138, 6.009, 19.08], [7.548, 0.79, 22.75], [1.177, 2.56, 21.073], [7.547, 7.785, 22.749], [4.696, 9.534, 24.754], [3.549, 0.783, 24.328], [8.855, 9.48, 21.047], [6.135, 6.034, 23.232], [1.201, 7.884, 18.915], [3.55, 7.783, 24.332], [7.505, 9.538, 24.703], [6.347, 9.599, 21.018], [2.298, 4.286, 22.744], [1.192, 9.669, 21.003], [8.8, 7.784, 24.333], [9.949, 2.534, 24.754], [10.269, 0.784, 22.939], [9.301, 7.391, 19.762], [1.261, 4.215, 18.934], [4.696, 2.532, 24.757], [3.746, 2.522, 20.812], [0.457, 8.748, 15.156], [2.544, 0.887, 20.491], [7.506, 6.036, 24.705], [9.391, 0.665, 19.327], [9.26, 4.628, 19.524], [2.298, 7.784, 22.748], [0.885, 9.535, 23.229], [8.801, 0.784, 24.333], [4.466, 4.661, 15.275], [7.356, 10.122, 12.689], [8.194, 6.76, 15.055], [8.342, 3.992, 15.579], [6.73, 0.918, 19.055], [4.01, 8.262, 18.392], [5.388, 6.09, 17.704], [5.892, 0.356, 14.983], [2.348, 9.551, 16.813], [10.006, 0.23, 13.78], [10.305, 9.058, 12.371], [1.296, 1.436, 14.83], [2.384, 3.301, 16.711], [8.254, 9.415, 15.148], [9.615, 9.265, 17.605], [8.29, 0.739, 17.228], [3.874, 5.814, 20.433], [2.886, 7.77, 20.495], [8.899, 2.537, 20.872], [4.096, 0.933, 18.624]]}, "structure_after_r2SCAN": {"cell_angstrom": [10.5, 10.5, 30.0], "elements": "Si O O O O O O O O O Si O Si O O Si Si Si O O O O Si O O O O O Si O O Si O O O Si Si O O O O O O O O Si O Si O O Si Si Si O Si Si Si Si O O Si O O Si O O O Si O O Si O O O Hf Hf Hf O O Hf Hf O O O O Hf O O O Hf O O Hf O O O Hf O O Hf Hf Hf O Hf O O O O Hf O Hf O O O Hf Hf O O O O Hf O Hf O Hf O O O O Hf O O O O O O O Hf O O O O Hf Hf O O O Ra O O Ra Th Ra Th O O Ra O O Th O Th O O", "tags": "10111111100010110000100100100100111111000100100010111111100011001100011121121111111122221112121212122121122122222111212221212212122211211121122211111111111111111111", "positions_angstrom": [[6.674, 4.227, 11.59], [1.604, 3.578, 8.653], [9.071, 1.594, 9.611], [10.097, 3.759, 10.475], [7.716, 5.414, 11.978], [8.125, 9.713, 9.896], [9.805, 1.791, 12.209], [5.819, 4.655, 10.279], [5.639, 9.463, 10.644], [5.848, 6.997, 9.016], [1.526, 3.075, 7.12], [8.261, 9.441, 5.389], [9.153, 2.494, 10.949], [1.726, 1.472, 7.054], [9.94, 6.622, 11.82], [0.451, 7.906, 11.771], [8.939, 3.014, 6.035], [4.393, 4.19, 7.062], [9.164, 0.213, 7.512], [5.529, 4.785, 6.003], [4.1, 0.311, 14.553], [5.599, 0.946, 6.217], [9.341, 0.075, 5.894], [2.363, 0.745, 12.579], [7.541, 5.536, 7.573], [2.897, 3.779, 6.456], [6.325, 10.365, 16.998], [0.413, 10.182, 5.632], [8.28, 0.438, 8.832], [1.909, 7.356, 12.241], [4.138, 5.215, 8.295], [7.196, 8.347, 6.021], [1.695, 5.284, 10.693], [7.592, 7.927, 11.705], [1.36, 0.393, 10.119], [2.427, 1.227, 11.016], [1.591, 9.399, 9.495], [3.767, 2.77, 13.622], [1.435, 9.415, 7.872], [3.192, 10.084, 5.984], [8.231, 4.339, 5.331], [7.608, 2.965, 11.262], [5.116, 2.912, 7.758], [6.744, 0.899, 8.547], [8.479, 6.621, 9.647], [7.1, 5.345, 6.013], [7.702, 2.66, 7.058], [7.386, 6.855, 8.517], [3.094, 8.993, 9.972], [7.171, 6.848, 5.333], [1.187, 3.85, 10.189], [4.901, 5.806, 9.588], [3.077, 1.369, 13.955], [5.779, 4.09, 12.907], [4.37, 9.99, 9.813], [8.463, 6.604, 11.233], [7.165, 9.485, 11.188], [1.708, 10.411, 6.616], [7.702, 8.119, 7.55], [9.097, 1.572, 5.243], [4.373, 4.295, 13.748], [3.323, 5.203, 12.866], [4.488, 10.1, 8.213], [6.295, 1.896, 7.356], [0.572, 8.38, 10.206], [3.916, 0.935, 10.431], [5.653, 8.899, 6.039], [4.717, 10.113, 6.604], [10.487, 3.394, 6.546], [2.052, 2.776, 11.034], [2.728, 6.072, 11.661], [3.959, 6.479, 10.689], [5.054, 6.544, 24.832], [7.108, 2.193, 15.801], [10.081, 8.276, 16.249], [6.493, 10.047, 23.306], [10.641, 3.119, 19.518], [6.925, 4.392, 18.946], [9.712, 1.873, 15.309], [8.174, 1.269, 20.804], [10.6, 9.793, 19.672], [1.584, 6.454, 21.035], [9.801, 3.162, 17.668], [7.114, 6.528, 21.114], [2.612, 6.546, 24.781], [1.243, 3.046, 23.301], [10.305, 10.046, 24.832], [5.378, 1.297, 23.015], [6.685, 2.994, 21.172], [5.474, 2.979, 19.397], [7.047, 8.613, 18.964], [10.627, 8.296, 23.018], [8.069, 8.377, 13.823], [5.379, 8.295, 23.019], [4.166, 4.327, 18.697], [10.628, 4.797, 23.016], [5.702, 10.181, 19.04], [2.612, 3.046, 24.774], [6.342, 8.559, 14.541], [9.159, 4.794, 24.41], [6.496, 3.046, 23.311], [7.918, 4.681, 20.659], [10.305, 6.545, 24.832], [7.908, 8.373, 20.708], [1.687, 1.599, 18.965], [5.378, 4.795, 23.018], [2.654, 1.294, 22.819], [10.75, 6.676, 17.198], [1.244, 6.547, 23.306], [2.613, 10.05, 24.779], [3.906, 4.793, 24.407], [7.864, 3.048, 24.788], [7.906, 4.791, 22.825], [4.18, 10.358, 20.598], [2.987, 4.758, 20.57], [0.49, 6.507, 19.208], [7.906, 1.301, 22.826], [1.496, 3.059, 21.162], [7.905, 8.296, 22.824], [5.054, 10.045, 24.83], [3.906, 1.294, 24.404], [9.208, 9.992, 21.106], [6.493, 6.544, 23.308], [1.564, 8.403, 19.009], [3.908, 8.294, 24.408], [7.863, 10.049, 24.779], [6.697, 10.092, 21.092], [2.656, 4.797, 22.82], [1.529, 10.169, 21.097], [9.158, 8.295, 24.408], [10.307, 3.044, 24.83], [10.627, 1.295, 23.014], [9.663, 7.911, 19.836], [1.572, 4.701, 19.033], [5.054, 3.043, 24.833], [4.067, 3.003, 20.889], [0.948, 9.134, 15.241], [2.845, 1.38, 20.61], [7.864, 6.547, 24.781], [9.699, 1.166, 19.378], [9.607, 5.155, 19.712], [2.656, 8.295, 22.824], [1.243, 10.046, 23.304], [9.159, 1.295, 24.409], [4.516, 4.792, 15.234], [7.388, 10.265, 12.558], [8.909, 7.082, 15.016], [8.701, 4.351, 15.526], [7.062, 1.412, 19.09], [4.364, 8.731, 18.542], [5.619, 6.503, 17.845], [6.309, 0.341, 14.904], [2.728, 10.145, 17.015], [10.52, 0.486, 13.934], [10.174, 8.977, 12.67], [1.877, 1.545, 14.992], [2.541, 3.654, 16.803], [8.738, 9.813, 15.066], [9.973, 9.745, 17.636], [8.645, 1.218, 17.248], [4.213, 6.31, 20.451], [3.247, 8.29, 20.572], [9.201, 3.031, 20.948], [4.458, 1.424, 18.586]]}, "run_times": ["melt and quench of 2 cells with the learned potential PET-MAD, 64 runs (164 atoms): 2,146 to 8,077 s each on 4 vCPUs (AMD EPYC, Intel Xeon).", "r²SCAN relaxation, 128 runs (164 atoms): 296 to 2,464 s each on 16 vCPUs (AMD EPYC, Intel Xeon).", "HSE06 single point, 4 runs (164 atoms): 992 to 1,272 s each on 16 vCPUs (Intel Xeon)."]}